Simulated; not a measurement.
{"formula": "Cu", "space_group": "Fm-3m", "property": "sound speeds, the Debye temperature, and rough estimates of the thermal conductivity", "method": {"name": "Christoffel's equation for sound, starting from the crystal as relaxed in LAK", "program": "VASP 6.6.1", "run_in": "LAK", "by_quantity": ["Debye temperature, longitudinal speed of sound, transverse speed of sound: LAK, from the elastic constants"], "in_general": "The elastic constants, from strained cells in the ground state's own method, give the speeds and the Debye temperature. Cahill's model gives the conductivity of a glass, and Slack's formula a rough one for the crystal, with no scattering calculated and the anharmonicity guessed from Poisson's ratio. In our test on 51 measured crystals, with r²SCAN's elastic constants, Slack's was typically off by a factor of 2.6, either way. The ground state's own program gives the stresses. Our own scripts fit the elastic constants to them, and apply the published formulas."}, "structure": {"cell": {"a": 3.656}, "sites": [["Cu", "4a", 0, 0, 0]], "relaxed_in": "LAK", "starting_structure": "a measured one from the Crystallography Open Database"}, "values": {"longitudinal_sound_speed_of_a_polycrystal_in_km/s": 4.89, "shear_sound_speed_of_a_polycrystal_in_km/s": 2.45, "Debye_mean_of_the_sound_speeds_in_km/s": 2.66, "highest_sound_speed_in_any_direction_in_km/s": 5.49, "lowest_sound_speed_in_any_direction_in_km/s": 1.58, "acoustic_impedance_of_a_polycrystal_in_MRayl": 42.2, "Debye_temperature_from_the_elastic_constants_in_K": 343, "least_lattice_thermal_conductivity_at_300_K_by_Cahill's_model_in_W/(m_K)": 0.92, "lattice_thermal_conductivity_at_300_K_by_Slack's_formula_in_W/(m_K)": null}, "notes_on_the_results": {"notes": ["Sound, from the elastic constants by VASP's LAK: in a polycrystal 4.89 km/s lengthwise and 2.45 in shear, from a bulk modulus of 137 GPa, a shear modulus of 52.0 GPa and a density of 8.64 g/cm³. Its acoustic impedance is 42.2 MRayl.", "The three waves' speeds in km/s are 4.38, 3.28 and 3.28 along a. Over all directions they range from 1.58 to 5.49.", "Debye temperature: 343 K, from a mean speed of 2.66 km/s, which is over the single crystal's directions and weights the slowest waves most.", "Cahill's model gives 0.92 W/(m K) at 300 K for the conductivity that its lattice would have as a glass, which is roughly the least that it could have.", "In LAK it is a metal, whose electrons carry and scatter heat, so Slack's estimate is left out."]}, "run_times": {"this_calculation": ["The learned potential PET-OMat, finite-difference Hessian to precondition DFT's relaxation, 2 runs (1 atom): 1 s each on 4 vCPUs (AMD EPYC).", "VASP, LAK relaxation in a fixed cell for the elastic constants, 2 runs (1 atom, 31×31×31 k-mesh, 1 step): 1.8 to 3.2 min each on 16 vCPUs.", "Together these used 80 vCPU-minutes."]}}